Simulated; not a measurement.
{"formula": "HfZrCoRh", "space_group": "F-43m", "property": "magnetocrystalline anisotropy and orbital moments", "method": {"name": "r²SCAN with spin–orbit coupling, by second variation with a local stand-in for r²SCAN's exchange–correlation kernel in the spins' response", "program": "dft", "known_error": "We haven't tested its orbital moments against measurements."}, "notes": ["Orbital moments are means over a site's atoms, within atomic spheres, in second variation, and positive where parallel to the atom's spin.", "The finest k-mesh has 512 points, with 50 empty bands and a smearing of 0.1 eV.", "The remaining notes are on the crystal's structure and ground state.", "r²SCAN puts the magnetic metals Cr, Fe and Co too low in energy beside many of their compounds, so one that has been made can seem unstable, most of all where that element is among its competing phases.", "r²SCAN can give a metal moments that are too large, or that the real one lacks, and can choose the wrong order."], "caution": "The crystal's structure or ground state is in some doubt; see the notes after the results.", "structure": {"cell": {"a": 6.475}, "sites": [["Hf", "4a", 0, 0, 0], ["Zr", "4b", 0.5, 0.5, 0.5], ["Co", "4c", 0.25, 0.25, 0.25], ["Rh", "4d", 0.75, 0.75, 0.75]], "relaxed_in": "r²SCAN", "starting_structure": "a calculated one from the Alexandria database"}, "values": {"anisotropy_constant_MJ_per_m3": null, "spin_magnetisation_T": 0.28, "orbital_moments_μB": {"spins along a": {"Hf": 0.002, "Zr": -0.013, "Co": 0.061, "Rh": 0.023}}}, "ground_state": {"method": "r²SCAN", "program": "dft", "energy_above_hull_meV_per_atom": 70, "magnetic_order": "ferromagnetic", "kind_of_order_is_decided_in_this_method": false}, "notes_on_the_results": {"notes": ["Spin–orbit coupling is added to the collinear state by second variation. In r²SCAN the spin moments within atomic spheres are Hf −0.06, Zr −0.03, Co 1.62, Rh 0.35 μB.", "The crystal and its order are cubic, so to second order in the coupling no direction is favoured. The fourth-order constant that is left isn't calculated. In a metal it is usually some hundredths of a MJ/m³, but can be much more where an atom has a large orbital moment.", "The remaining notes are on the crystal's structure and ground state.", "The magnetic order is undecided, since the lowest states are too close to rank with confidence.", "A non-collinear magnetic order, of which none was calculated, is likely to be lower."]}, "run_times": {"this_property": ["r²SCAN single point with force-theorem magnetic anisotropy (4 atoms, 8×8×8 k-mesh, spin-polarised): 53 s on 4 vCPUs (Intel Xeon)."]}}